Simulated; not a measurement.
{"formula": "Hf4WZn3", "space_group": "P4/mmm", "property": "relaxed structure and formation energy", "method": {"name": "r²SCAN", "program": "dft", "known_error": "On alloys and other crystals with few anions or none in our tests, it missed measured formation enthalpies by 0.05 eV per atom and volumes by 1.5% on average. Its competing phases and elements may have used any of our builds. Put on one zero, their energies agreed within 0.13 meV per atom in nine of ten, but about one magnetic run in fifty ended in another state."}, "notes": ["A learned potential took the relaxation's first steps, and DFT finished it. No distortion of lower symmetry was looked for, except any that an order of spins or orbitals brings, so the crystal may be unstable against one.", "The values with spin–orbit coupling rest on a further run, with no atom moved. All the others leave it out.", "The hull is built from a list of measured and predicted phases of these elements, in the same method. Most of those were relaxed by a learned potential and then loosely by DFT, which in a few left the potential's cell as it was.", "In our tests the cohesive energies of 22 transition metals missed by 0.4 eV per atom on average, and a compound carries its elements' errors in proportion.", "The states at the Fermi level are averaged over about 0.1 eV.", "A label such as Hf1 counts that element's sites, in the structure's order.", "The formation energy is relative to hcp Hf, bcc W and hcp Zn.", "Our list of phases has no other structure of this formula, so none was compared."], "structure": {"cell": {"a": 3.331, "c": 12.982}, "sites": [["Hf", "2g", 0, 0, 0.1216], ["Hf", "2g", 0, 0, 0.375], ["W", "1c", 0.5, 0.5, 0], ["Zn", "1d", 0.5, 0.5, 0.5], ["Zn", "2h", 0.5, 0.5, 0.251]], "relaxed_in": "r²SCAN", "before_relaxation": {"source": "a calculated one from the Alexandria database", "space_group": "P4/mmm", "cell": {"a": 3.352, "c": 13.044}, "sites": [["Hf", "2g", 0, 0, 0.1216], ["Hf", "2g", 0, 0, 0.3752], ["W", "1c", 0.5, 0.5, 0], ["Zn", "1d", 0.5, 0.5, 0.5], ["Zn", "2h", 0.5, 0.5, 0.2514]]}}, "values": {"formation_energy_eV_per_atom": -0.177, "energy_above_hull_meV_per_atom": 45, "cohesive_energy_eV_per_atom": 4.91, "band_gap_eV": 0.0, "states_at_fermi_level_per_eV_per_atom": 0.45, "unenhanced_sommerfeld_coefficient_mJ_per_K2_per_mol_of_atoms": 1.05, "density_g_per_cm3": 12.61, "volume_Å3_per_atom": 18.0, "magnetic_order": "none", "formation_energy_with_spin_orbit_eV_per_atom": -0.174, "band_gap_with_spin_orbit_eV": 0.0, "states_at_fermi_level_with_spin_orbit_per_eV_per_atom": 0.46, "dimensions_of_bonding": 3, "is_polar": false, "nearest_neighbours_Å": {"Hf–W": 2.84, "Hf–Zn": 2.85}, "neighbours": {"Hf1": "4 W at 2.84 Å, 4 Zn at 2.89 Å and 6 Hf (1 at 3.16, 1 at 3.29 and 4 at 3.33 Å)", "Hf2": "8 Zn (4 at 2.85 and 4 at 2.86 Å) and 6 Hf (1 at 3.24, 1 at 3.29 and 4 at 3.33 Å)", "W": "8 Hf at 2.84 Å, 2 Zn at 3.26 Å and 4 W at 3.33 Å", "Zn1": "8 Hf at 2.86 Å and 6 Zn (2 at 3.23 and 4 at 3.33 Å)", "Zn2": "8 Hf (4 at 2.85 and 4 at 2.89 Å), 5 Zn (1 at 3.23 and 4 at 3.33 Å) and 1 W at 3.26 Å"}, "lowest_mixture_of_other_formulas": [{"formula": "Hf6Zn7", "space_group": "R-3m", "share_of_atoms": 0.508, "formation_energy_eV_per_atom": -0.256, "structure_is_from": "OQMD"}, {"formula": "Hf2Zn", "space_group": "I4/mmm", "share_of_atoms": 0.305, "formation_energy_eV_per_atom": -0.202, "structure_is_from": "the Materials Project"}, {"formula": "HfW2", "space_group": "Fd-3m", "share_of_atoms": 0.188, "formation_energy_eV_per_atom": -0.166, "structure_is_from": "the Materials Project"}], "energy_above_that_mixture_meV_per_atom": 45}, "notes_on_the_results": {"notes": ["No lower state came from starting with parallel or opposed spins."]}, "run_times": {"relaxation_and_ground_state": ["The learned potential PET-MAD, first guess at the structure, which DFT may not use (8 atoms): 11 s on 4 vCPUs (Intel Xeon).", "r²SCAN single point, 9 runs: from 9 s (8 atoms, 256 k-points, light settings) to 29 s (16 atoms, 128 k-points, spin-polarised, light settings) on 4 vCPUs, summing to 2.9 min.", "r²SCAN single point (16 atoms, 128 k-points, spin-polarised, light settings): 20 s on 16 vCPUs (AMD EPYC).", "r²SCAN relaxation (8 atoms, 256 k-points, 5 steps): 24 s on 4 vCPUs (AMD EPYC).", "r²SCAN single point with band energies (8 atoms, 288 k-points, bands at 169 k-points): 23 s on 4 vCPUs (Intel Xeon).", "r²SCAN single point with density of states (8 atoms, 144 k-points, 1,152-point k-mesh for the density of states): 12 s on 4 vCPUs (Intel Xeon).", "r²SCAN+SOC single point with density of states (8 atoms, 144 k-points, 1,152-point k-mesh for the density of states): 25 s on 16 vCPUs (AMD EPYC).", "Together these used 28 vCPU-minutes."]}}